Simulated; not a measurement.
{"formula": "K4V(CN)6", "space_group": "P2_1/c", "property": "electric field gradients and quadrupole couplings", "method": {"name": "r²SCAN", "program": "dft", "known_error": "In our tests on 74 crystals, none a known magnet or with a U, 83 quadrupole couplings lay typically 10% from the measured ones, but small ones can be far off, and in four salts with nearly degenerate d orbitals Fe's Mössbauer splittings were mostly 1.6 to 3 times too large."}, "notes": ["The gradients are for atoms at rest. Vzz is the tensor's principal value of largest size. A coupling is the size of eQVzz/h, for the isotope's tabulated quadrupole moment Q (Stone, IAEA, INDC(NDS)-0833, 2021). A site's number counts its element's sites in the structure's order.", "The gradients are those of the magnetic state, whose order, uneven filling of the orbitals or slight distortion can give a site a gradient or an asymmetry that the structure's symmetry forbids. Where it makes a site's atoms differ, the largest is given. An NQR line leaves out the hyperfine field of that order, which would split it.", "The remaining notes are on the crystal's structure and ground state.", "r²SCAN can choose the wrong magnetic order, or give one to a crystal that really has none."], "caution": "The crystal's structure or ground state is in some doubt; see the notes after the results.", "values": {"sites": {"K1": {"Vzz_1e21_V_per_m2": 1.88, "asymmetry": 0.71, "isotope": "39K", "quadrupole_coupling_size_MHz": 2.75, "highest_NQR_line_MHz": 1.48}, "K2": {"Vzz_1e21_V_per_m2": -1.06, "asymmetry": 0.27, "isotope": "39K", "quadrupole_coupling_size_MHz": 1.55, "highest_NQR_line_MHz": 0.783}, "K3": {"Vzz_1e21_V_per_m2": 0.5, "asymmetry": 0.56, "isotope": "39K", "quadrupole_coupling_size_MHz": 0.73, "highest_NQR_line_MHz": 0.384}, "K4": {"Vzz_1e21_V_per_m2": -1.27, "asymmetry": 0.21, "isotope": "39K", "quadrupole_coupling_size_MHz": 1.85, "highest_NQR_line_MHz": 0.934}, "V": {"Vzz_1e21_V_per_m2": 0.24, "asymmetry": 0.3, "isotope": "51V", "quadrupole_coupling_size_MHz": 0.305, "highest_NQR_line_MHz": 0.065}, "C1": {"Vzz_1e21_V_per_m2": -7.09, "asymmetry": 0.01}, "C2": {"Vzz_1e21_V_per_m2": -7.12, "asymmetry": 0.01}, "C3": {"Vzz_1e21_V_per_m2": -7.08, "asymmetry": 0.01}, "C4": {"Vzz_1e21_V_per_m2": -7.11, "asymmetry": 0.0}, "C5": {"Vzz_1e21_V_per_m2": -6.97, "asymmetry": 0.02}, "C6": {"Vzz_1e21_V_per_m2": -6.94, "asymmetry": 0.02}, "N1": {"Vzz_1e21_V_per_m2": -8.13, "asymmetry": 0.03, "isotope": "14N", "quadrupole_coupling_size_MHz": 4.02, "highest_NQR_line_MHz": 3.04}, "N2": {"Vzz_1e21_V_per_m2": -8.06, "asymmetry": 0.04, "isotope": "14N", "quadrupole_coupling_size_MHz": 3.99, "highest_NQR_line_MHz": 3.02}, "N3": {"Vzz_1e21_V_per_m2": -7.97, "asymmetry": 0.01, "isotope": "14N", "quadrupole_coupling_size_MHz": 3.94, "highest_NQR_line_MHz": 2.96}, "N4": {"Vzz_1e21_V_per_m2": -8.32, "asymmetry": 0.05, "isotope": "14N", "quadrupole_coupling_size_MHz": 4.11, "highest_NQR_line_MHz": 3.14}, "N5": {"Vzz_1e21_V_per_m2": -8.37, "asymmetry": 0.05, "isotope": "14N", "quadrupole_coupling_size_MHz": 4.14, "highest_NQR_line_MHz": 3.15}, "N6": {"Vzz_1e21_V_per_m2": -8.24, "asymmetry": 0.0, "isotope": "14N", "quadrupole_coupling_size_MHz": 4.07, "highest_NQR_line_MHz": 3.06}}}, "structure": {"cell": {"a": 7.475, "b": 21.444, "c": 8.517, "beta": 106.53}, "sites": [["K", "4e", 0.196, 0.2488, 0.1749], ["K", "4e", 0.2243, 0.0487, 0.9325], ["K", "4e", 0.2303, 0.046, 0.4315], ["K", "4e", 0.3022, 0.6387, 0.2018], ["V", "4e", 0.321, 0.6252, 0.7044], ["C", "4e", 0.1323, 0.5942, 0.8329], ["C", "4e", 0.1351, 0.5922, 0.4831], ["C", "4e", 0.171, 0.7108, 0.6663], ["C", "4e", 0.4522, 0.5358, 0.7358], ["C", "4e", 0.4908, 0.1567, 0.9247], ["C", "4e", 0.4932, 0.1562, 0.5706], ["N", "4e", 0.0265, 0.5767, 0.9015], ["N", "4e", 0.032, 0.5721, 0.3635], ["N", "4e", 0.0779, 0.7444, 0.1433], ["N", "4e", 0.3854, 0.1708, 0.9972], ["N", "4e", 0.3913, 0.1699, 0.4435], ["N", "4e", 0.4785, 0.5138, 0.2488]], "relaxed_in": "r²SCAN", "starting_structure": "a calculated one from the Materials Cloud three-dimensional crystals database, as copied in the data set Massive Atomic Diversity"}, "ground_state": {"method": "r²SCAN", "program": "dft", "energy_above_hull_meV_per_atom": 122, "magnetic_order": "ferrimagnetic", "kind_of_order_is_decided_in_this_method": false}, "notes_on_the_results": {"notes": ["By Löwdin's projections, V's d orbitals hold 3.69 electrons, and dxy + dx²−y² − (dxz + dyz)/2 − dz² is 0.00, with z along the axis of Vzz. These counts move charge from anions to cations, so they compare only between sites with like neighbours, and to about 0.03 electron. A positive imbalance makes Vzz more positive, but uneven p orbitals, which aren't counted, often outweigh it.", "The remaining notes are on the crystal's structure and ground state.", "The magnetic order is undecided, since the lowest states are too close to rank with confidence.", "The gap depends on the order: in r²SCAN and on the same k-points, another state, with opposed spins and no net moment, has a gap that is 0.18 eV wider.", "Without a U, the gap in r²SCAN of a compound with moments on an open d shell can be several times too narrow."]}, "run_times": {"this_property": ["r²SCAN single point with electric field gradients (68 atoms, 32 k-points, spin-polarised): 9.5 min on 16 vCPUs (Intel Xeon).", "r²SCAN single point (68 atoms, 32 k-points, spin-polarised): 15 min on 16 vCPUs (Intel Xeon).", "Together these used 6.4 vCPU-hours."]}}